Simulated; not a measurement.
{"formula": "LiTa3O8", "space_group": "C2/c", "property": "point defect", "of": {"defect": "F on O's site", "site": ["O", "8f", 0.1461, 0.0491, 0.0639]}, "method": {"name": "HSE06 supercell at one k-point, with the atoms relaxed from where r²SCAN left them after a search in PBEsol, and corrected for its size, with r²SCAN's changes of energy in a larger supercell of 192 atoms", "program": "VASP 6.6.1, with our DFT code for the band gap and the permittivities, and pydefect 0.10.1 for the correction", "known_error": "Twenty donors' levels were 0.13 eV from measured ones on average, but the eight deeper than 0.1 eV were 0.3 off and the worst 1.2; those tests had no larger supercell and no relaxation in the hybrid."}, "notes": ["Only the nearest neighbours are listed, so longer bonds may be left out. An element's sites are numbered in the order in which the structure lists them.", "In such a compound of Ta, HSE06's gap may be too wide as well as too narrow, and the levels' depths err with it.", "The remaining notes are on the crystal's structure and ground state.", "In a wide-gap oxide of Ti, V, Nb, Ta, Mo or W, the gap in r²SCAN is typically 0 to 15% below the measured edge of absorption, by our tests."], "caution": "Some of these results are doubtful; see the notes after them.", "values": {"host_band_gap_eV": 4.98, "stable_charges": [1, 0], "further_charges_may_be_stable": true, "transition_levels": [{"charges": "+1/0", "above_valence_band_eV": null, "below_conduction_band_eV": null}]}, "structure": {"cell": {"a": 9.429, "b": 11.565, "c": 5.045, "beta": 90.95}, "sites": [["Li", "4e", 0, 0.1571, 0.25], ["Ta", "4e", 0, 0.6692, 0.25], ["Ta", "8f", 0.2406, 0.0868, 0.7463], ["O", "8f", 0.1167, 0.197, 0.6048], ["O", "8f", 0.1166, 0.3219, 0.0754], ["O", "8f", 0.1325, 0.4365, 0.5817], ["O", "8f", 0.1461, 0.0491, 0.0639]], "relaxed_in": "r²SCAN", "starting_structure": "a calculated one from the Materials Project"}, "ground_state": {"method": "r²SCAN", "program": "our DFT code", "energy_above_hull_meV_per_atom": 0, "magnetic_order": "none"}, "notes_on_the_results": {"notes": ["Charges from +1 to −1 were calculated, in a supercell of 96 atoms whose images lie 10.1 Å apart. There, at one mean-value k-point, away from Γ, VASP relaxed 32 defect structures with PBEsol, and then, with r²SCAN, the best at each charge that the defect held. A relaxation stops, often at its first step in the second functional, once it is predicted to gain under 4 meV more in the first or 8 meV in the second, and that gain is counted. One that runs out of steps may have up to 50 meV left. The size correction (after Kumagai and Oba) uses a static permittivity of 24 to 30 by axis. Each of three sites of O had its own search through the charges. The numbers here are for the site O4, on which the defect costs least in r²SCAN, to within 0.05 eV, at a charge of 0. Of the four sites that O has, only three were calculated.", "VASP then relaxed the perfect cell and two of the defect's structures in HSE06, on the same lattice. The perfect cell's atoms moved by up to 0.02 Å, which gained 0.12 eV, and the defect's structures were given the same moves beforehand. The valence-band top is the perfect cell's highest level, moved by r²SCAN's step from its k-point to the true top. The gap of 4.98 eV is HSE06's by our DFT code on r²SCAN's structure, plus the 0.04 eV by which relaxing widened it at the cell's k-point. These values leave out spin–orbit coupling, which narrows the ground state's gap by 0.03 eV.", "With r²SCAN, VASP also relaxed the states that are stable or nearly so in a larger supercell, of 192 atoms whose images lie 13.7 Å apart, and corrected them likewise. That changed their energies by +0.02 eV at +1 and +0.01 eV at 0. HSE06 wasn't run in that cell, and its energies at those charges are given the same changes.", "As the Fermi level rises through the gap, the defect's charge goes from +1 to 0. (+1/0) isn't settled: at a charge of 0, the study in r²SCAN, with self-interaction taken out, traps its electron, and the hybrid binds it less than that study does, and by under 0.6 eV if at all, starting from a structure from that study. It isn't known whether the defect can turn negative.", "Counting from the valence-band top, the study from r²SCAN's energies, in HSE06's gap of 4.94 eV on r²SCAN's structure, has (+1/0) at 4.60 eV. That study's energy at a charge of 0 isn't plain r²SCAN's, whose self-interaction tends to spread a carrier. The trapped electron's energy is taken from its orbital, as calculated in the same structure without that carrier.", "At a charge of +1, it has 2 Ta at 2.08 to 2.21 Å and 1 Li at 2.21 Å, where O had 2 Ta at 1.89 to 2.01 Å and 1 Li at 2.11 Å.", "The defect's own relaxation in HSE06 gained 0.01 eV at +1. With self-interaction taken out, the study in r²SCAN traps an electron 0.34 eV from the conduction-band bottom, at a charge of 0. Methods can differ by half an eV or more on such a carrier, even on one structure.", "At a charge of −1 the extra electrons spread widely from each of the search's usual starting structures that settled in PBEsol, whose conduction band lies too low. So four distorted starting structures were relaxed again at a k-point where that band lies 0.20 eV higher. None gave a settled structure with those electrons localised in the gap. A DX centre isn't ruled out.", "The levels on the other sites are only for information, and are from r²SCAN's energies in the first supercell, counted from HSE06's valence-band top. On O2 it costs 0.02 eV more in mid-gap, and has (+1/0) at 4.58 eV. On O1 it costs 0.35 eV more in mid-gap, and has (+1/0) at 4.58 eV.", "These further numbers aren't settled. A state at a charge of 0 isn't counted, since a carrier is bound less than in r²SCAN with its self-interaction taken out. If it is counted, then by HSE06's own states, at +1 and 0, (+1/0) lies 0.04 eV below the conduction-band bottom.", "No starting structure put a second electron into the first one's distortion, so a state with two may lie lower than any here, which would deepen its level or add one."]}, "run_times": {"this_property": ["Our DFT code, r²SCAN single point (24 atoms, 36 k-points): 7 s on 4 vCPUs (AMD EPYC 9R45).", "Our DFT code, HSE06 single point with band energies (24 atoms, 24 k-points, bands at 6 k-points): 64 s on 16 vCPUs (AMD EPYC).", "Our DFT code, r²SCAN single point with band energies (24 atoms, 90 k-points, bands at 4 k-points): 7 s on 16 vCPUs (AMD EPYC).", "Our DFT code, r²SCAN DFPT Γ-point phonons, permittivity and Born charges with their ground state (24 atoms, 36 k-points, further k-points of its own for the field's response): 52 s on 16 vCPUs (AMD EPYC).", "pydefect, finite-size charge corrections, 48 runs: 2 to 4 s each on 4 vCPUs, summing to 1.9 min.", "Its runs, timed or not, include those on the perfect crystal, and the semilocal search for the defect's structures."]}}